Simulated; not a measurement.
{"formula": "CuZnF6", "space_group": "R-3", "property": "magnetic moments under pressure", "method": {"name": "r²SCAN, from cells of slightly less and more volume with the shape and atoms relaxed, at 0 K", "program": "dft", "known_error": "In our tests of r²SCAN on three strongly magnetic metals, the net moment's fall with pressure was within 12% of the measured one in two of them, but three times too small in YFe₂, and in 29 crystals whose d ln m/d ln V was 1 or more, another meta-GGA found no magnetic order in half, and typically differed by a factor of two in the rest."}, "notes": ["The remaining notes are on the crystal's structure and ground state.", "Without a U, r²SCAN can turn an insulating oxide or halide with moments into a metal.", "r²SCAN can give a metal moments that are too large, or that the real one lacks, and can choose the wrong order."], "caution": "The crystal's structure or ground state is in some doubt; see the notes after the results.", "structure": {"cell": {"a": 4.955, "c": 13.111}, "sites": [["Cu", "3a", 0, 0, 0], ["Zn", "3b", 0, 0, 0.5], ["F", "18f", 0.0121, 0.3862, 0.7477]], "relaxed_in": "r²SCAN", "starting_structure": "a calculated one from the Alexandria database"}, "values": {"log_moment_slope_with_log_volume": -0.5, "hydrostatic_bulk_modulus_GPa": 32.6}, "ground_state": {"method": "r²SCAN", "program": "dft", "energy_above_hull_meV_per_atom": 33, "magnetic_order": "ferromagnetic"}, "notes_on_the_results": {"notes": ["With 2% less and more volume (steps of 0.02 in ln V), and the shape and atoms relaxed, in the same magnetic order, the pressure changes by +0.65 and −0.65 GPa, which is a bulk modulus of 32.6 GPa. Each 1% of volume changes a by 0.51% and c by −0.03%.", "The integral of the spin density's size, which is 0.18 μB per atom, changes by +0.96% when squeezed and by −1.04% when stretched, so d ln m/d ln V is −0.50. The net moment doesn't change.", "The remaining notes are on the crystal's structure and ground state.", "The Cu ions lie on a symmetry axis and, by a rough count from the net moment, may have their d level partly filled, and no run started from a Jahn–Teller distortion that alternates from ion to ion. So r²SCAN could have missed a gap that needs such a distortion, or an order of the orbitals or charges."]}, "run_times": {"this_property": ["r²SCAN relaxation in a fixed cell, 5 runs (8 atoms, 10×10×10 k-mesh, spin-polarised): from 11 s (1 step) to 24 s (4 steps) on 16 vCPUs (AMD EPYC), summing to 91 s."]}}